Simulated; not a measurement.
{"formula": "Cu2S", "space_group": "Imm2", "property": "plasma frequency and Fermi velocity", "method": {"name": "r²SCAN", "program": "The DFT code and BoltzTraP2 26.3.1", "known_error": "In our tests on 28 metals, its plasma frequencies missed the measured ones by 13% in the median and were mostly too high, most of all in the magnets Fe and FeSn, at 1.7 and 2.6 times the measured."}, "notes": ["The remaining notes are on the crystal's structure and ground state.", "r²SCAN puts Cu's and Ag's filled d levels too high, so such a compound's gap is typically 0.6 to 1.1 eV too narrow, and can close."], "caution": "Some of these results are doubtful; see the notes after them.", "values": {"plasma_frequency_eV": null, "rms_fermi_velocity_1e5_m_per_s": null, "resistivity_times_mean_free_path_1e-16_ohm_m2": null}, "structure": {"cell": {"a": 3.683, "b": 6.082, "c": 4.063}, "sites": [["Cu", "4d", 0, 0.2927, 0], ["S", "2a", 0, 0, 0.3259]], "relaxed_in": "r²SCAN", "starting_structure": "a calculated one from the Materials Project"}, "ground_state": {"method": "r²SCAN", "program": "dft", "energy_above_hull_meV_per_atom": 66, "magnetic_order": "none"}, "notes_on_the_results": {"notes": ["The sums over the Fermi surface are at 300 K, without spin–orbit coupling. The plasma frequency is Drude's, unscreened. All electrons are taken to have one mean free path λ, which isn't calculated. Correlations that make electrons heavier are left out. The figures below failed a check, so they are only a guide, and aren't given as values.", "The plasma frequency is 0.62 eV along a, 0.28 along b and 0.20 along c, with a root mean square of 0.41. The root-mean-square velocity is 4.63 × 10⁵ m/s. On their own k-mesh, these sums have 0.005 states per eV and atom at the Fermi level.", "The resistivity times λ is 702 × 10⁻¹⁶ Ω m² along a, 2600 along b and 4700 along c, with a harmonic mean of 1500. A product of over 999 isn't given as a value, since it is only rough, and the k-mesh's noise can make it far too low.", "With under 0.02 states per eV and atom at the Fermi level the sums are unsure, since the k-meshes may miss or misjudge such small pockets of carriers.", "These figures aren't settled: between the two densest k-meshes that were used, the lowest, the middle and the highest plasma frequency differ by 0.01, 0.02 and 0.06 eV, and their root mean square by 8%.", "A plasma frequency under 0.2 eV may be mostly the k-mesh's noise.", "These figures fail our check of the slopes at some points, where the interpolated ones are about 8% too shallow.", "The remaining notes are on the crystal's structure and ground state.", "Another structure of this formula, one from the Materials Project in space group P2_1/c, lies 47 meV per atom below the crystal.", "Another structure of this formula, one from the Materials Project in space group P4_32_12, lies 41 meV per atom below the crystal."]}, "run_times": {"this_property": ["r²SCAN single point with band energies, 6 runs (3 atoms, 480 k-points): from 9 s (bands at 320 k-points) to 27 s (bands at 677 k-points) on 4 vCPUs (Intel Xeon), summing to 94 s.", "r²SCAN single point with band energies, 8 runs (3 atoms, 480 k-points): from 10 s (bands at 2,666 k-points) to 25 s (bands at 2,665 k-points) on 16 vCPUs (Intel Xeon), summing to 2.0 min.", "BoltzTraP2, band interpolation and Boltzmann transport, 3 runs (3 atoms, 2 bands): from 5 s (258 irreducible k-points) to 15 s (1,802 irreducible k-points) on 4 vCPUs (Intel Xeon), summing to 26 s.", "BoltzTraP2, band interpolation and Boltzmann transport, 2 runs (3 atoms, 2 bands): 65 s (4,754 irreducible k-points) and 11 min (13,328 irreducible k-points) on 32 vCPUs.", "Together these used 6.9 vCPU-hours."]}}